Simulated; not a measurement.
{"formula": "Ag2O3", "space_group": "Fdd2", "property": "spontaneous polarisation and its reversal", "method": {"name": "r²SCAN, by the Berry phase along a path from a relaxed non-polar structure, at 0 K", "program": "The DFT code, with our own scripts for that structure, the path, the branch and the barrier", "known_error": "In our tests on 22 ferroelectric phases, the polarisation at 0 K was typically 28% from the one measured at finite temperature and usually too high, by half or more in all five with barriers under 5 meV per atom. At worst it was 6.6 times the measured one in SrBi₂Ta₂O₉ and 3.5 times in Sn₂P₂S₆, or 1.9 and 2.3 times other published values, which we took up only after seeing those misses. No measurement tests the barrier or the field."}, "notes": ["The polarisation by this route is the change from the reference, a non-polar structure halfway to the reversed crystal, on the one branch that the Berry phase follows over 6 points of a path from there to the crystal, which are interpolated and not relaxed. It is the charge that this route carries, and one that moves other atoms, or turns whole molecules, can give another size or the opposite sign.", "The reference was relaxed with its symmetry held, and is given with its own axes, origin and order of sites.", "Of two possible references that were found, DFT was given only the one that a learned potential, PET-OMat, chose after relaxing each itself. No value here is the potential's.", "The remaining notes are on the crystal's structure and ground state.", "In our tests on oxides and fluorides of Cu or Ag that is beyond divalent, the gap in r²SCAN was typically 45 to 65% narrower than HSE06's, which may itself be too wide."], "caution": "Some of these results are doubtful; see the notes after them.", "values": {"spontaneous_polarisation_μC_per_cm2": null, "switching_barrier_upper_bound_meV_per_atom": 99.9, "polar_well_depth_upper_bound_meV_per_atom": 81.2, "ideal_switching_field_upper_bound_MV_per_cm": null, "polarisation_by_this_route_μC_per_cm2": 11.2, "its_components_along_the_axes_μC_per_cm2": {"c": -11.2}, "quanta_between_branches_μC_per_cm2": {"c": 47.3}, "shifts_along_the_polarisation_Å": {"Ag": 0.17, "O1": -0.19, "O2": 0.1}, "reference_band_gap_eV": 0.15, "reference_energy_above_the_crystal_meV_per_atom": 81.2, "reference_structure": {"space_group": "C2/c", "cell": {"a": 4.08, "b": 11.204, "c": 6.321, "beta": 102.11}, "sites": [["Ag", "4c", 0.25, 0.25, 0], ["Ag", "4e", 0, 0.0077, 0.25], ["O", "4e", 0, 0.6605, 0.25], ["O", "8f", 0.065, 0.1132, 0.5291]]}}, "structure": {"cell": {"a": 10.497, "b": 12.904, "c": 3.694}, "sites": [["Ag", "16b", 0.1175, 0.2035, 0], ["O", "8a", 0, 0, 0.0864], ["O", "16b", 0.0173, 0.3323, 0.1198]], "relaxed_in": "r²SCAN", "starting_structure": "a measured one from the Crystallography Open Database"}, "ground_state": {"method": "r²SCAN", "program": "dft", "energy_above_hull_meV_per_atom": 86, "magnetic_order": "none"}, "notes_on_the_results": {"notes": ["The polarisation is given as this route's and not as the crystal's, since the route carries so little charge for its barrier that a field is unlikely to drive it.", "The shifts of the crystal's sites run from the reference to the crystal, and are measured from the mean of the O atoms. The largest shift in any direction is 0.62 Å, of Ag.", "The path has a hump, 58% of the way from the crystal to the reference. It may be far smaller or absent on a better path, and another route could be easier. Without the hump, the barrier would be the reference's own height.", "No switching field is given, since that needs a clear barrier, and a polarisation that is sizeable and grows steadily all along the path.", "The path has a gap at every point that was calculated."]}, "run_times": {"this_property": ["The learned potential PET-OMat, screening of polarisation-switching paths (10 atoms, 2 paths): 14 s on 4 vCPUs (AMD EPYC).", "r²SCAN relaxation, 2 runs (10 atoms): 5 s (160 k-points, 2 steps) and 32 s (180 k-points, 16 steps) on 16 vCPUs (AMD EPYC).", "r²SCAN single point (10 atoms, 324 k-points): 11 s on 4 vCPUs (AMD EPYC).", "r²SCAN single point with band energies (10 atoms, 160 k-points, bands at 296 k-points): 13 s on 16 vCPUs (Intel Xeon).", "r²SCAN single point with band energies (10 atoms, 160 k-points, bands at 21 k-points): 8 s on 4 vCPUs (AMD EPYC).", "r²SCAN single point with Berry-phase polarisation, 5 runs (10 atoms, 8×8×8 k-mesh): 20 to 34 s each on 16 vCPUs, summing to 2.1 min.", "r²SCAN single point with Berry-phase polarisation (10 atoms, 8×8×8 k-mesh): 53 s on 4 vCPUs (AMD EPYC).", "Together these used 53 vCPU-minutes."]}}